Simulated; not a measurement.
{"property": "formation energy and charge levels of a defect in a 2D semiconductor or insulator", "host": "monolayer ZrS₂ (1T)", "formula": "ZrS2", "defect": "O on a site of S", "symbol": "O_S", "series": ["Atoms on a site of S, in monolayer ZrS₂, with what is put in changing", "Monolayers with O on the site of an anion, with the host changing"], "method": "Plane-wave PAW DFT in our DFT code, on a free-standing monolayer that repeats only in its plane, with no symmetry and no vibrations. r²SCAN+rVV10 made 55 rough relaxations in a cell of 36 sites at one k-point, from different sites, remade bonds, random moves and net spins, and from the lowest neutral shapes among 120 relaxations in the learned potential PET-MAD and in another. r²SCAN+rVV10 relaxed the lowest few at each charge in the main cell of 108 sites at Γ, and HSE06, which has no dispersion here, relaxed the lowest few of those, and each charge's shape at the next. r²SCAN+rVV10 also tried HSE06's lowest. rev-vdW-DF2 relaxed only r²SCAN+rVV10's lowest, or failing that HSE06's. Each of these three functionals has its own lattice, which is held. Forces were brought under 0.025 eV/Å. The charges from −2 to +2 were tried. The screened hybrid is a single point on HSE06's structure. It is r²SCAN with a share of exact exchange that follows the sheet's calculated screening, from 9% at short range to 100% at long range. Spin–orbit coupling is only in the values that name it, which are single points with any moment along the normal. Each listed charge's lowest state in the main cell was tested by our DFT code's search for lower electronic states. A charged cell is corrected to a lone defect by our own form of the dielectric-slab correction (after Komsa and others, Phys. Rev. X 4, 031044), with r²SCAN+rVV10's static polarisabilities and the far atoms' potentials.", "lab_check_and_known_error": "This kind missed its lab check for levels, sites and ionisation energies, and passed it for the type of doping. The levels were measured by tunnelling in Mo and W dichalcogenides on substrates, while these sheets are free, and are themselves uncertain by 0.1 to 0.35 eV. With spin–orbit shifts added, HSE06's one-electron levels missed 21 measured depths by 0.30 eV on average (14% of the gap, against a mark of 10%), mostly by being shallower, and ordered 87% of clearly different pairs rightly. Its charge transition levels missed 12 by 0.29 eV (15%), the screened hybrid's by 0.27 (14%), and both ordered only 55% rightly. HSE06 had the measured type of doping in 24 of 26 cases, and the site, shape or spin in 10 of 14, some of them measured on thicker crystals, and two hosts' ionisation energies missed by 3% on average. Before doubtful measurements were set aside those were 25 of 29, 10 of 15 and, for three hosts, 6%. No formation energy was checked against a measurement. In r²SCAN+rVV10, and mostly in Mo and W dichalcogenides, a cell about twice as large moved formation energies and levels by 0.02 eV on average (under 1% of the mean energy or gap), though a shallow carrier's can move by 0.2. In that functional VASP repeated 49 formation energies to 0.02 eV on average (0.7% of their mean size), and 99 levels to under 0.01 eV (0.3% of the gap). In 59 cases from across this kind, a search with three times the starts found an HSE06 state that was over 0.1 eV lower (4% of a typical gap) at 10 of 195 charges, by up to 0.85 eV, though at none in a Mo or W dichalcogenide.", "definitions": "A defect counts as named while its guests stay near their sites and no other atom leaves its own by most of a bond. Other defects of the same atoms, such as swaps, weren't searched in full. Charge transition levels are thermodynamic, between the lowest shapes and spins found at each charge, and include the weakly screened energy of charging a sheet in vacuum. Of the band gaps, only the screened hybrid's and G₀W₀'s have that energy too, so a level just beyond another method's edge (a negative depth) can be inside a free sheet's gap. The screened hybrid's depths can be a few tenths of an eV too large, as its gap is mostly wider than G₀W₀'s and lacks spin–orbit coupling. A substrate or a dielectric would narrow the gap, and make donors and acceptors shallower. A carrier spreads over the cell if its mean weight on the outer half of the atoms is over 60% of that on all. A charge that is only such a carrier isn't counted, and a method that doesn't hold a charge has no value for its levels. A defect that is positive at mid-gap acts as a donor, and one that is negative as an acceptor, while a neutral one may still be a deep trap. There two charges are given where a level lies within 0.1 eV, and a neutral defect's spread carrier counts as given up. The screening length is 2π times the in-plane polarisability. One-electron levels are Kohn–Sham eigenvalues above that method's valence band, aligned by the far atoms with no charge correction. They're among the ten bands on either side of the last filled one, less those that spread over the cell. Without spin or spin–orbit coupling each holds two electrons. HSE06's solid reservoirs have r²SCAN+rVV10's cells, which are scaled to its own minimum unless they hold layers, chains or molecules. In a limit that is rich in one of the host's elements, the monolayer sets the other's, and no further compound is considered. A method in which the monolayer is unstable against its elements has no such limits. Heights count from the bent sheet, and nearest atoms are in Å from the defect's middle, with z along the normal. Moments are Hirshfeld's. A small v is a vacancy.", "notes": ["In HSE06 the level to the charge +1 lies well inside the valence band, and isn't listed.", "At the charge -1, r²SCAN+rVV10 didn't hold a further electron at the defect.", "At the charge -2, r²SCAN+rVV10 didn't hold a further electron at the defect.", "In the screened hybrid the charge +2 isn't listed as stable, since it's the lowest only at Fermi levels where the perfect sheet itself traps carriers, or within 0.05 eV of those."], "host_values": {"lattice_constants_Å": {"HSE06": [3.678], "r²SCAN+rVV10": [3.678], "rev-vdW-DF2": [3.664]}, "bonds_in_HSE06_Å": {"Zr–S": [2.56]}, "band_gap_eV": {"HSE06": 2.05, "screened hybrid": 2.86, "r²SCAN+rVV10": 1.54, "rev-vdW-DF2": 1.14, "r²SCAN+rVV10 with spin–orbit coupling": 1.49, "G₀W₀ from r²SCAN, on HSE06's structure": 2.77}, "valence_band_from_the_vacuum_eV": {"HSE06": -7.11, "screened hybrid": -7.51, "r²SCAN+rVV10": -6.8, "rev-vdW-DF2": -6.59, "r²SCAN+rVV10 with spin–orbit coupling": -6.76}, "static_screening_length_in_r²SCAN+rVV10_Å": 122.3, "carriers_trapped_by_the_perfect_sheet": {"about": "In the same cells and methods, the sheet with no defect was searched for a pair of holes or of electrons that traps itself, from joined atoms and broken bonds, and in HSE06 for a single carrier, from a few distortions. A positive depth means that they are lower trapped than in the band, and a negative one that the state is metastable. No barrier to trapping was calculated, and none of this was checked against a measurement.", "states": [{"carriers": "two holes", "structure_in_HSE06": "Of the host's atoms, these have drawn together: S–S from 3.68 to 2.08 Å. Of the host's atoms, these have drawn apart: S–Zr from 2.56 to 3.67 Å (×2). The sheet bends by 0.3 Å across the cell.", "transition": "(+2/0)", "above_the_valence_band_eV": {"HSE06": -0.04, "screened hybrid": 0.24, "r²SCAN+rVV10": -0.44}}]}, "formation_energy_eV_per_formula_unit": {"HSE06": -5.29, "r²SCAN+rVV10": -5.19, "rev-vdW-DF2": -4.7}}, "formation_energy_when_neutral_eV": {"from O₂ gas and α-S": {"HSE06": -2.28, "r²SCAN+rVV10": -2.47, "rev-vdW-DF2": -2.52}, "on the two limits": "They are lower bounds, since a guest's own compounds with the host's elements may form first, which can raise them by several eV.", "Zr-rich, with O from O₂ gas": {"HSE06": -4.93, "r²SCAN+rVV10": -5.07, "rev-vdW-DF2": -4.87}, "S-rich, with O from O₂ gas": {"HSE06": -2.28, "r²SCAN+rVV10": -2.47, "rev-vdW-DF2": -2.52}}, "charge_with_the_Fermi_level_at_mid_gap": {"HSE06": "0", "screened hybrid": "0", "r²SCAN+rVV10": "0", "rev-vdW-DF2": "0"}, "charges_stable_within_the_gap": {"HSE06": [0], "screened hybrid": [0]}, "charge_transition_levels": [{"transition": "(+2/0)", "from_the_vacuum_eV": {"HSE06": -7.24, "screened hybrid": -7.35, "r²SCAN+rVV10": -7.32, "rev-vdW-DF2": -7.23, "r²SCAN+rVV10 with spin–orbit coupling": -7.32}, "above_the_valence_band_eV": {"HSE06": -0.13, "screened hybrid": 0.16, "r²SCAN+rVV10": -0.52, "rev-vdW-DF2": -0.64, "r²SCAN+rVV10 with spin–orbit coupling": -0.56}, "below_the_conduction_band_eV": {"HSE06": 2.19, "screened hybrid": 2.7, "r²SCAN+rVV10": 2.06, "rev-vdW-DF2": 1.77, "r²SCAN+rVV10 with spin–orbit coupling": 2.06}, "notes_on_the_results": {"caution": ["In HSE06 and the screened hybrid the perfect sheet's own level for trapped holes is deeper than this one or within 0.2 eV of it, so in this step the defect holds them little better, if at all."]}}], "agreement_of_the_methods": "HSE06, r²SCAN+rVV10 and rev-vdW-DF2 agree on the sign of the formation energy from the elements, and span 0.24 eV, or 10% of the largest. HSE06, screened hybrid, r²SCAN+rVV10 and rev-vdW-DF2 agree on its charge at mid-gap. From the vacuum, the 4 functionals' (+2/0) levels span 0.12 eV, or 6% of HSE06's gap.", "states": [{"charge": 2, "method": "HSE06", "net_spin_μB": 0, "structure": "One O lies 0.66 Å inwards and 0.10 Å sideways from a site of S, with 3 Zr at 2.12 (×2) and 2.14 Å. Of the host's atoms, these have drawn together: S–S from 3.68 to 2.08 Å. Of the host's atoms, these have drawn apart: S–Zr from 2.56 to 3.76 Å and S–Zr from 2.56 to 3.78 Å. The sheet bends by 0.2 Å across the cell.", "Bader_charges_e": ["O -1.33"], "one_electron_levels_in_the_gap_eV": {"HSE06": [], "r²SCAN+rVV10 with spin–orbit coupling": []}, "charge_correction_eV": 1.75, "nearest_atoms": ["O 0.00 0.00 0.86", "Zr -1.68 1.04 0.09", "Zr 1.68 1.04 0.09", "Zr 0.00 -2.08 0.38", "S 1.04 -0.98 -1.73", "S -1.05 -0.98 -1.73", "S 0.00 2.19 -1.43", "S 3.54 -0.11 1.37", "S -3.54 -0.11 1.37", "S 1.88 -3.17 1.57", "S -1.88 -3.17 1.58", "S 1.80 3.10 1.47", "S -1.80 3.10 1.48"]}, {"charge": 0, "method": "HSE06", "net_spin_μB": 0, "structure": "One O lies 0.80 Å inwards from a site of S, with 3 Zr at 2.11 Å.", "Bader_charges_e": ["O -1.33"], "one_electron_levels_in_the_gap_eV": {"HSE06": [], "r²SCAN+rVV10 with spin–orbit coupling": []}, "nearest_atoms": ["O 0.00 0.00 0.52", "Zr 0.00 -2.00 -0.15", "Zr 1.74 1.01 -0.13", "Zr -1.74 1.01 -0.14", "S 0.00 2.21 -1.61", "S 1.91 -1.10 -1.61", "S -1.91 -1.09 -1.62", "S -1.80 3.10 1.34", "S 3.58 0.01 1.34", "S 1.78 -3.11 1.33", "S 1.80 3.10 1.34", "S -3.58 0.01 1.33", "S -1.78 -3.11 1.32"], "next_states_found": [{"higher_by_eV": {"HSE06": 3.63}, "net_spin_μB": 2, "structure": "One O lies 0.68 Å inwards and 0.09 Å sideways from a site of S, with 3 Zr at 2.12 (×2) and 2.15 Å. Of the host's atoms, these have drawn together: S–S from 3.68 to 2.09 Å. Of the host's atoms, these have drawn apart: S–Zr from 2.56 to 3.82 Å (×2). The sheet bends by 0.1 Å across the cell."}]}], "run_times": ["r²SCAN+rVV10 single point in our DFT code (36 atoms): 11 s on 4 vCPUs (AMD EPYC).", "r²SCAN+rVV10 rough relaxations of the search, up to eight in turn, in our DFT code, 14 runs (36 atoms): 27 to 1,160 s each on 4 vCPUs (AMD EPYC, Intel Xeon).", "relaxations with a learned potential, and not DFT (36 atoms): 2 s on one shared H100.", "relaxations with the learned potential PET-MAD, and not DFT (36 atoms): 55 s on 16 vCPUs (Intel Xeon).", "r²SCAN+rVV10 single point in our DFT code, 4 runs (108 atoms): 44 to 59 s each on 16 vCPUs (AMD EPYC).", "r²SCAN+rVV10 relaxation in our DFT code, 5 runs (108 atoms): 79 to 198 s each on 16 vCPUs (AMD EPYC, Intel Xeon).", "HSE06 single point in our DFT code (108 atoms): 15 s on one H200.", "HSE06 relaxation in our DFT code, 4 runs (108 atoms): 150 to 1,599 s each on 16 vCPUs (AMD EPYC, Intel Xeon).", "HSE06 relaxation in our DFT code (108 atoms): 18 s on one H200.", "HSE06 search for a lower electronic state in our DFT code, in which at least one calculation stopped for want of memory (108 atoms): 4,282 s on 16 vCPUs (Intel Xeon).", "HSE06 search for a lower electronic state in our DFT code (108 atoms): 1,048 s on 60 vCPUs (AMD EPYC).", "r²SCAN+rVV10 search for a lower electronic state in our DFT code, 2 runs (108 atoms): 256 to 541 s each on 16 vCPUs (AMD EPYC, Intel Xeon).", "screened hybrid single point in our DFT code (108 atoms): 37 s on one H200.", "screened hybrid single point with a search for a lower electronic state in our DFT code (108 atoms): 712 s on 32 vCPUs (AMD EPYC).", "rev-vdW-DF2 single point in our DFT code (108 atoms): 35 s on 16 vCPUs (AMD EPYC).", "rev-vdW-DF2 relaxation with a search for a lower electronic state in our DFT code, 2 runs (108 atoms): 84 to 133 s each on 16 vCPUs (AMD EPYC, Intel Xeon).", "r²SCAN+rVV10 spin–orbit single point in our DFT code (108 atoms): 15 s on one H200.", "r²SCAN+rVV10 spin–orbit single point with a search for a lower electronic state in our DFT code (108 atoms): 643 s on 32 vCPUs (Intel Xeon).", "HSE06 search for a lower electronic state in our DFT code (108 atoms): 44 s on one H200.", "screened hybrid single point with a search for a lower electronic state in our DFT code (108 atoms): 48 s on one H200.", "r²SCAN+rVV10 spin–orbit single point with a search for a lower electronic state in our DFT code (108 atoms): 19 s on one H200."]}